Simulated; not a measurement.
{"formula": "Ca2CuAu4Ga3", "space_group": "P-4m2", "property": "Bader charges", "method": {"name": "r²SCAN, with Bader's analysis of the density", "program": "our DFT code", "known_error": "In our tests on over 100 crystals, our DFT code's and VASP's mean charges of an element differed by 0.01 e in the median, and by about 0.3 e at most, in perchlorates, where our DFT code's match a calculation with all the electrons."}, "notes": ["Sites are numbered by element in the order of the structure's list, and are given only where an element's atoms differ by 0.05 e or more.", "A Bader charge is not an oxidation state: in a salt it's usually smaller, and in an alloy it also counts how the atoms share the space.", "Our own script averages the atoms' charges, and gives any maximum of the density on a bond between two like atoms of a non-metal or metalloid to those atoms.", "Electrons between the atoms, as in an electride, count as an atom's unless the density has a maximum there.", "The values leave out spin–orbit coupling."], "structure": {"cell": {"a": 4.371, "c": 10.462}, "sites": [["Ca", "2g", 0, 0.5, 0.2464], ["Cu", "1a", 0, 0, 0], ["Au", "1c", 0.5, 0.5, 0.5], ["Au", "1d", 0, 0, 0.5], ["Au", "2g", 0, 0.5, 0.8696], ["Ga", "1b", 0.5, 0.5, 0], ["Ga", "2g", 0, 0.5, 0.6316]], "relaxed_in": "r²SCAN", "starting_structure": "a calculated one from the Alexandria database"}, "values": {"mean_charges_e": {"Ca": 1.48, "Cu": 0.07, "Au": -1.04, "Ga": 0.37}, "charges_of_unlike_sites_e": {"Au1": -0.87, "Au2": -0.88, "Au3": -1.2}, "mean_basin_volumes_Å3": {"Ca": 14.5, "Cu": 15.4, "Au": 26.6, "Ga": 16.4}}, "ground_state": {"method": "r²SCAN", "program": "our DFT code", "energy_above_hull_meV_per_atom": 39, "magnetic_order": "none"}, "run_times": {"this_property": ["Our DFT code, r²SCAN single point with Bader charges (10 atoms, 432 k-points): 41 s on 4 vCPUs (AMD EPYC)."]}}